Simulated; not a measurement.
{"title": "Diffusion of Ni through Ti, by vacancies", "series": ["Guests in Ti, on the host's site", "Ni in elemental metals, on the host's site"], "method": "Plane-wave PAW DFT in our DFT code, in a neutral periodic cell of the ideal crystal, of fixed size, at 0 K, with no zero-point energy or spin–orbit coupling. The learned potential PET-OMat-S 1.0 proposed starting structures, and gives none of the values. r²SCAN relaxed them with quicker settings: a 2×2×2 k-mesh, a smearing of 0.2 eV, coarser grids, larger cores for a host's late metals, and plane waves that fade out around 390 eV. r²SCAN's energies are single points at those structures, on a 6×6×5 mesh (interpolated from a coarser one) with that cutoff at 510 eV and a search for lower electronic and magnetic states, and are extrapolated from a smearing of 0.1 eV to none. PBEsol, RPBE and optB86b-vdW gave single points on the coarse mesh, with spin only where r²SCAN has moments and with those structures stretched to each one's own lattice, and take r²SCAN's correction for the mesh. As a second code, VASP repeated r²SCAN's single points on the coarse mesh, at 600 eV and with its own PAW datasets, and takes the same correction. It's left out where its run seems to have lost the guest's moment, or didn't converge.", "search": "The potential found 10 forms and tried 75 paths between them. r²SCAN then made 12 relaxations, screened the saddles that could matter by single points, and made 3 climbing-image elastic bands, from bent starts. No saddle's vibrations were calculated. The search allows one vacancy, within 5.2 Å of the guest, and at most one host atom on a wrong site, so it leaves out clusters of vacancies. This is diffusion through the perfect lattice, while in a real film grain boundaries are often much faster.", "definitions": "The migration barrier is the highest saddle of the lowest path found on which the guest can travel without end, over the defect's lowest form. The pair has to travel as a whole, so the vacancy must also get round the guest, or leave it and come back. A binding energy is positive where the two attract. The activation energies are the highest saddle over the lone guest on its site, with and without the cost of making the vacancy, and hold at low temperature while few guests are paired. But where a vacancy costs less than the binding energy, most guests on these sites are paired in equilibrium, so the one with equilibrium vacancies counts from the pair, and equals the migration barrier. Clusters aren't allowed for. A guest that prefers another sort of site has to pay that difference too. A removed host atom joins the host. A relaxation volume is by how much the defect would swell the crystal at a fixed shape (which the bulk modulus also assumes), and directions are on the conventional cell's three axes.", "known_errors": "Against measurements, the main method's activation energies were 7% off on average (0.23 eV, and at worst 32% too low, for Pt in Pt) for self-diffusion in 9 metals, and 6% off on average (0.22 eV, and at worst 17% too high, for Al in Zr) for 14 solutes in Ni, W, Ti and Zr. Differences between guests in one host were off by 0.28 eV, which is 74% of their mean size, and 10 of the 11 over 0.3 eV had the right sign. That misses our mark for the differences. The barrier wasn't checked apart from the other terms. In tests, a final mesh 1.6 times as dense moved 9 barriers by 0.01 eV on average (0.4% of their size, and 0.03 eV at most), and 21 vacancies' formation energies by 0.03 eV on average (1.4% of their size, and 0.13 eV at most). Cells of twice the size moved 14 barriers by 0.09 eV on average (3.0% of their size, and 0.39 eV at most), and 12 vacancies' formation energies by 0.07 eV on average (2.3% of their size, and 0.29 eV at most). VASP in our DFT code's place moved 7 barriers by 0.01 eV on average (0.3% of their size, and 0.02 eV at most), and 4 vacancies' formation energies by 0.01 eV on average (0.3% of their size, and 0.02 eV at most). The search can miss a lower path or form. Of 53 routes that a test searched again, twice as hard and with other potentials, 4 ended with a saddle or a resting form over 0.1 eV lower, and 2 with one that much higher, by up to 23% of the barrier. Binding energies are less sure in proportion. The denser mesh moved 7 of them by 0.03 eV on average (9% of their size, and 0.06 eV at most), and the larger cells moved 10 by 0.04 eV (10%, and 0.14 eV at most).", "doubts": ["Some of these results are doubtful; see the notes after them."], "host": {"name": "Ti", "structure": "hexagonal close-packed", "space_group": "P6_3/mmc (194)", "r²SCAN lattice constants, Å": [2.936, 2.936, 4.639], "r²SCAN bulk modulus, GPa": 117, "supercell": "96 sites, at least 11.74 Å from their images"}, "values": {"migration barrier, eV": {"r²SCAN": 0.92, "PBEsol": 0.8, "RPBE": 0.7, "optB86b-vdW": 0.76, "r²SCAN in VASP": 0.91}, "vacancy's formation energy, eV": {"r²SCAN": 2.34, "PBEsol": 2.22, "RPBE": 2.08, "optB86b-vdW": 2.18, "r²SCAN in VASP": 2.32}, "activation energy with equilibrium vacancies, eV": {"r²SCAN": 3.08, "PBEsol": 2.95, "RPBE": 2.71, "optB86b-vdW": 2.86, "r²SCAN in VASP": 3.08}, "binding energy of the lowest pair, eV": {"r²SCAN": 0.18, "PBEsol": 0.07, "RPBE": 0.07, "optB86b-vdW": 0.08, "r²SCAN in VASP": 0.15}, "activation energy at a fixed concentration of vacancies, eV": {"r²SCAN": 0.74, "PBEsol": 0.73, "RPBE": 0.63, "optB86b-vdW": 0.68, "r²SCAN in VASP": 0.76}, "r²SCAN binding energy of a pair 5.05 Å apart, partly with the quicker settings, eV": 0.01, "the path's highest hop that moves the guest": {"in which": "the guest moves 3.74 Å", "its top over the lowest pair, eV": {"r²SCAN": 0.92, "PBEsol": 0.8, "RPBE": 0.7, "optB86b-vdW": 0.76, "r²SCAN in VASP": 0.91}}, "directions": "That barrier is for travel within the (0 0 1) plane or any equivalent. No way in all three dimensions was established. A vacancy that goes further than 5.2 Å from the guest wasn't tried, and might open more directions at that barrier.", "agreement": "r²SCAN, PBEsol, RPBE and optB86b-vdW put the migration barrier from 0.70 to 0.92 eV, a spread of 24% of r²SCAN's value."}, "rates": {"about": "Each is log₁₀ of a rate in s⁻¹, as ν exp(−E/kT) with that functional's energy. ν is 2.2 THz, the frequency in a sine-shaped well of the limiting hop's r²SCAN height, length and mass. That leaves out the entropy and the number of equivalent hops, which can add two or more decades, and an error of 0.1 eV is 0.75 decades at 400 °C.", "one pair's passages over the highest saddle": {"100 °C": {"r²SCAN": -0.0, "PBEsol": 1.5, "RPBE": 2.9, "optB86b-vdW": 2.1}, "400 °C": {"r²SCAN": 5.5, "PBEsol": 6.3, "RPBE": 7.1, "optB86b-vdW": 6.7}, "800 °C": {"r²SCAN": 8.0, "PBEsol": 8.6, "RPBE": 9.1, "optB86b-vdW": 8.8}}, "one guest atom's, with equilibrium vacancies": {"100 °C": {"r²SCAN": -29.2, "PBEsol": -27.5, "RPBE": -24.3, "optB86b-vdW": -26.3}, "400 °C": {"r²SCAN": -10.7, "PBEsol": -9.7, "RPBE": -8.0, "optB86b-vdW": -9.1}, "800 °C": {"r²SCAN": -2.1, "PBEsol": -1.5, "RPBE": -0.4, "optB86b-vdW": -1.1}}}, "the lowest form, in r²SCAN": {"form": "The guest is on a site of Ti, 0.15 Å from its centre. Empty site: Ti (3.0 Å from the guest).", "guest's nearest atoms' distances, Å": {"Ti": [2.67, 2.67, 2.76, 2.79, 2.79, 2.84, 2.85, 2.85, 2.86, 2.97, 2.97]}, "guest's moment, μB": -0.06, "relaxation volume, Å³": -14.2, "atoms around the guest (x y z from it, Å)": "Ti 0.06 1.61 -2.12; Ti -1.37 -0.85 -2.13; Ti 1.51 -0.87 -2.14; Ti 0.19 1.53 2.33; Ti -1.24 -0.92 2.33; Ti 2.83 0.03 0.24; Ti 1.40 -2.47 0.24; Ti -1.44 2.46 0.15; Ti -2.85 0.02 0.15; Ti -1.39 -2.62 0.10; Ti 1.58 2.51 0.10"}, "the highest saddle, in r²SCAN": {"on a hop in which": "the guest moves 3.74 Å", "guest's nearest atoms' distances, Å": {"Ti": [2.32, 2.6, 2.66, 2.88, 2.95, 2.95]}, "guest's moment, μB": 0.24, "relaxation volume, Å³": -12.4, "atoms around the guest (x y z from it, Å)": "Ti 0.00 2.31 -0.08; Ti 0.00 -1.26 2.27; Ti 0.00 -1.24 -2.35; Ti 0.00 -2.88 -0.05; Ti -1.46 1.30 2.21; Ti 1.46 1.30 2.22; Ti -1.46 1.31 -2.35; Ti 1.47 1.31 -2.35"}, "path": {"about": "Energies here are r²SCAN's with the quicker settings, over form A, which is the lowest with the final ones. These hops can be repeated without end, and each round advances the guest by 2.54 Å along [2 1 0] on average.", "forms": {"A": {"energy, eV": 0.0, "form": "The guest is on a site of Ti, 0.15 Å from its centre. Empty site: Ti (3.0 Å from the guest)."}, "B": {"energy, eV": 0.05, "form": "The guest is on a site of Ti, 0.46 Å from its centre. Empty site: Ti (3.3 Å from the guest)."}}, "hops": [{"from": "A", "to": "B", "in which": "an atom of Ti moves 2.38 Å", "top, eV": null, "note": "Its top wasn't converged in DFT, but was judged to lie below the highest."}, {"from": "B", "to": "B", "in which": "the guest moves 3.74 Å", "top, eV": 0.9}, {"from": "B", "to": "B", "in which": "an atom of Ti moves 2.56 Å", "top, eV": 0.25}, {"from": "B", "to": "A", "in which": "an atom of Ti moves 2.38 Å", "top, eV": null, "note": "Its top wasn't converged in DFT, but was judged to lie below the highest."}]}, "notes_on_the_results": {"doubts": ["The search stopped with hops still untried that might give a lower path."]}, "run_times": ["r²SCAN relaxation of the perfect supercell, in our DFT code (96 atoms): 96 s on 16 vCPUs (AMD EPYC).", "r²SCAN single points at the full cutoff, on the fine mesh with a search for lower electronic states, and on the coarse mesh, in our DFT code, 6 runs (95 to 96 atoms): 1,040 to 3,107 s each on 16 vCPUs (AMD EPYC, Intel Xeon).", "single points in PBEsol, RPBE, optB86b-vdW, in our DFT code, 4 runs (95 to 96 atoms): 167 to 3,525 s each on 8 vCPUs (AMD EPYC).", "relaxations of a reference crystal or molecule in each functional, in our DFT code, 4 runs (1 to 2 atoms): 7 to 18 s each on 8 vCPUs (AMD EPYC).", "a search for forms and paths with the learned potential PET-OMat-S 1.0, which only proposes structures (95 atoms): 691 s on 8 vCPUs (AMD EPYC).", "a stretch of the search for the lowest path, which is many r²SCAN relaxations and elastic bands, in our DFT code, 6 runs (95 atoms): 2 to 7,741 s each on 16 vCPUs (AMD EPYC, Intel Xeon).", "a search for single sites' forms with the learned potential PET-OMat-S 1.0, which only proposes structures, 2 runs (95 to 96 atoms): 48 to 112 s each on 4 vCPUs (AMD EPYC).", "r²SCAN relaxations of one site, in our DFT code, 2 runs (95 to 96 atoms): 255 to 476 s each on 8 vCPUs (AMD EPYC)."]}